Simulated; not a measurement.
{"formula": "Li4PdP2S8", "space_group": "P-1", "property": "effective masses", "method": {"name": "r²SCAN without spin–orbit coupling or phonons, as the bare bands' conductivity masses, averaged over each edge's carriers at 300 K", "program": "The DFT code and BoltzTraP2 26.3.1", "known_error": "In our tests against HSE06 with spin–orbit coupling, r²SCAN's mean masses were 8% off for the electrons of 12 semiconductors and 13% off for the holes of nine, which were mostly too light."}, "notes": ["A carrier's mass is the harmonic mean over directions.", "The distance to the next band is the least at one k-point, among the states within 0.1 eV of the edge.", "Coordinates of k are in the reciprocal axes of the conventional cell.", "The remaining notes are on the crystal's structure and ground state.", "The gap in r²SCAN is typically 20 to 30% too narrow, by our tests."], "structure": {"cell": {"a": 6.914, "b": 6.657, "c": 6.867, "alpha": 87.32, "beta": 83.97, "gamma": 84.15}, "sites": [["Li", "2i", 0.1845, 0.4258, 0.133], ["Li", "2i", 0.3052, 0.8613, 0.5458], ["Pd", "1a", 0, 0, 0], ["P", "2i", 0.1875, 0.3019, 0.6895], ["S", "2i", 0.0938, 0.7939, 0.2685], ["S", "2i", 0.1741, 0.5898, 0.7769], ["S", "2i", 0.307, 0.1102, 0.9013], ["S", "2i", 0.3325, 0.2391, 0.4261]], "relaxed_in": "r²SCAN", "starting_structure": "a calculated one from the Open Quantum Materials Database"}, "values": {"electron_mass_mₑ": 2.8, "electron_masses_by_direction_mₑ": {"at 15° from a": 1.4, "at 22° from [01−1]": 3.4, "at 24° from [011]": 15}, "electron_density_of_states_mass_mₑ": 3.3, "effective_density_of_conduction_states_at_300_K_per_cm3": 1.5e+20, "conduction_bottom_at": "zone-boundary point k = (0.5, 0, 0.5)", "distance_to_the_next_conduction_band_eV": 1.17, "hole_mass_mₑ": 1.7, "hole_masses_by_direction_mₑ": {"at 12° from [01−1]": 1.0, "at 13° from [011]": 1.9, "at 17° from the normal to the bc plane": 3.2}, "hole_density_of_states_mass_mₑ": 1.8, "effective_density_of_valence_states_at_300_K_per_cm3": 5.9e+19, "valence_top_at": "Γ", "distance_to_the_next_valence_band_eV": 0.12}, "ground_state": {"method": "r²SCAN", "program": "dft", "energy_above_hull_meV_per_atom": 24, "magnetic_order": "none"}, "run_times": {"this_property": ["r²SCAN single point with band energies, 5 runs (15 atoms, 36 k-points): from 10 s (bands at 92 k-points) to 22 s (bands at 320 k-points) on 16 vCPUs (Intel Xeon), summing to 79 s.", "BoltzTraP2, band interpolation and Boltzmann transport (15 atoms, 4 bands, 629 irreducible k-points): 6 s on 4 vCPUs (AMD EPYC).", "Together these used 21 vCPU-minutes."]}}